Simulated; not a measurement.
{"step": "CH3OH* + F* → CH3O* + HF*", "face": "Mo(110)", "about": "Part of a network of reactions for the thermal atomic layer deposition of Mo on itself. The slab was cut from the crystal at rev-vdW-DF2's lattice (a = 3.149 Å), and is 6.7 Å thick, with its lowest 50% of atoms held. In rev-vdW-DF2's tests of this slab with Cl, CO and an adatom, a finer k-mesh than the energies' moved an energy of adsorption by up to 0.03 eV (1.5%), a wider cell (where the site was the same) by 0.02 eV (0.8%), and more held layers by 0.02 eV (0.9%), where the percentages are of those energies' mean size. ", "method": "Plane-wave PAW DFT in our DFT code. rev-vdW-DF2 made the structures and vibrations, from starts that learned potentials proposed, and r²SCAN+rVV10, optB88-vdW and RPBE are single points on those structures. optB88-vdW is close kin to rev-vdW-DF2, so their agreement shows little, and RPBE has no dispersion, so it binds large fragments too weakly. A star marks what is adsorbed. Each fragment is alone in its cell on a clean face, where a film that grows is crowded and rough. Energies are electronic, with no zero-point energy unless they say so. The slab is Mo64, with its lowest 32 atoms held, in a cell of 1.12 nm² by 22.5 Å, with a dipole correction. Its k-mesh is 2×2 shifted for structures and 3×3 for energies, which are extrapolated from a Gaussian smearing of 0.2 eV. Each energy had a search for lower electronic states. rev-vdW-DF2's also tested for a magnet, and the other methods have spin only where it found one. Wavenumbers are with the slab held still, so by the reduced mass the stretch of a bond to one of its atoms is too low, by up to about half where that atom is much the lighter. Reactants and products are each at their lowest found, and apart, from runs that aren't among those timed here. Atoms count as bonded within 1.22 times the sum of their covalent radii plus 0.1 Å, and hollows of different stacking aren't told apart.", "search": "The learned potential PET-MAD began 18 scans and 40 guesses with the bonds half made, and refined the lowest, which it also tried at 24 other places. Another learned potential climbed from 32 copies of the lowest tops. DFT tried 3 of the lowest paths, and a lower one may exist. Moves between sites and conformers are taken to be faster than the step. One calculator jumped between all these structures, which is the likely cause of any warning on its trajectory's energy.", "known_errors": ["Against 15 barriers of small molecules on Ru, Rh, Ir and NiAl, derived from measurements (three are those of functionals that match molecular beams, one of them RPBE), the mean absolute error was 0.41 eV (46% of the mean size) in rev-vdW-DF2, 0.50 (55%) in r²SCAN+rVV10, 0.35 (39%) in optB88-vdW and 0.16 (18%) in RPBE. On average rev-vdW-DF2 put the 7 from the gas 0.56 eV (77%) too low, the 5 splittings on the surface 0.29 eV (31%) too low and the 3 recombinations 0.28 eV (22%) too high. In rev-vdW-DF2, 29 differences between them of over 0.2 eV (0.87 on average) were 58% off, and 86% had the right sign. So rev-vdW-DF2 missed our pass mark (0.2 eV and 25%, with differences under 50% off and 85% right in sign). RPBE met it. Trends between faces are barely tested. No measured case had a halogen, a precursor or a large ligand, or was on Mo or a silicide.", "A random 162 steps were searched again on PET-MAD alone, about three times as hard and from another seed. In rev-vdW-DF2 its top was over 0.1 eV lower (about 14% of a typical barrier) in 24, and that much higher in 11. Only 10 of the lower ones were converged saddles that lead to the products, and those were at most 0.5 eV lower.", "As a test of the program alone, VASP made r²SCAN+rVV10 single points on the same structures for 1099 steps of smaller fragments without spin. Its barriers differed from our DFT code's by a mean 0.004 eV (0.6% of their mean size), and by at most 0.03."], "outcome": "The top is a saddle that was converged on DFT's forces, with a negative curvature along its mode. DFT relaxations from its two sides gave the structures before and after it. Those could stop at 0.05 eV/Å, so either may be a shelf and no true minimum.", "top_above_the_reactants_eV": {"rev-vdW-DF2": 0.43, "r²SCAN+rVV10": 0.49, "optB88-vdW": 0.45, "RPBE": 0.52, "range": "0.09 eV, 19% of their mean size (0.06 eV without RPBE)"}, "reaction_energy_eV": {"rev-vdW-DF2": 0.11, "r²SCAN+rVV10": 0.18, "optB88-vdW": 0.15, "RPBE": 0.17, "range": "0.07 eV, 46% of their mean size (0.07 eV without RPBE)", "signs": "agree"}, "rates": {"about": "By transition-state theory, at kT/h over the highest in free energy of the top and the two sides, with no tunnelling, diffusion or count of equivalent paths. Where two fragments meet, a constant is per site, and is to be multiplied by both coverages. The adsorbate's atoms vibrate harmonically on a rigid slab, with imaginary modes and those under 50 cm⁻¹ raised to that, which understates the entropy of what is loosely bound.", "°C": [200, 300, 400], "forward": {"rev-vdW-DF2_zero_point_change_to_the_top_eV": -0.07, "rev-vdW-DF2_prefactor_over_the_top_at_300_°C_per_s": "6.7e+12", "log10_rate_constant_per_s": {"rev-vdW-DF2": [8.9, 9.7, 10.2], "r²SCAN+rVV10": [8.3, 9.1, 9.7], "optB88-vdW": [8.7, 9.5, 10.0], "RPBE": [8.0, 8.9, 9.5], "range": [0.9, 0.8, 0.7], "range_without_RPBE": [0.6, 0.6, 0.5]}}, "backward": {"rev-vdW-DF2_zero_point_change_to_the_top_eV": 0.01, "rev-vdW-DF2_prefactor_over_the_top_at_300_°C_per_s": "3.6e+12", "log10_rate_constant_per_s": {"rev-vdW-DF2": [9.0, 9.6, 10.1], "r²SCAN+rVV10": [9.2, 9.8, 10.2], "optB88-vdW": [9.2, 9.8, 10.2], "RPBE": [8.8, 9.5, 9.9], "range": [0.4, 0.3, 0.3], "range_without_RPBE": [0.2, 0.2, 0.1]}}}, "in_rev-vdW-DF2": {"apart": {"CH3OH*": "O to 1 Mo", "F*": "F to 3 Mo", "CH3O*": "O to 3 Mo", "HF*": "F to 1 Mo"}, "along_the_path": {"before": {"eV_against_the_top_on_the_structures_mesh": -0.58, "parting_O5–H6_Å": 1.05, "forming_H6–F7_Å": 1.4, "bonded": "O to 2 Mo; F to 1 Mo"}, "top": {"eV_against_the_top_on_the_structures_mesh": 0.0, "parting_O5–H6_Å": 1.91, "forming_H6–F7_Å": 0.96, "bonded": "O to 3 Mo; F to 1 Mo"}, "after": {"eV_against_the_top_on_the_structures_mesh": -0.31, "parting_O5–H6_Å": 3.08, "forming_H6–F7_Å": 0.99, "bonded": "O to 3 Mo; F to 1 Mo"}}, "at_the_top": {"bonds_to_the_slab_Å": {"O5–Mo(s)": [2.14, 2.22, 2.55], "F7–Mo(s)": [2.48]}, "own_bonds_Å": {"C1–H2": 1.1, "C1–H3": 1.1, "C1–H4": 1.1, "C1–O5": 1.45, "H6–F7": 0.96}, "bader_charge_e": -0.71, "bader_charges_e": {"C1": 0.43, "H2": 0.03, "H3": 0.04, "H4": 0.03, "O5": -1.17, "H6": 0.69, "F7": -0.75}, "work_function_eV": {"clean": 4.84, "with_it": 4.38}, "d_band_centre_of_the_bonded_atoms_when_clean_eV": -0.21, "largest_move_of_a_slab_atom_Å": 0.13, "wavenumbers_cm-1": "284i 70 86 96 103 139 156 256 308 381 668 951 1123 1131 1408 1423 1441 2912 2984 3013 3325", "structure_Å": "C1 0.00 0.00 2.90; H2 0.38 0.74 3.62; H3 -1.03 -0.28 3.15; H4 0.65 -0.89 2.92; O5 0.02 0.56 1.56; H6 0.08 2.36 2.19; F7 0.48 3.20 2.45; Mo(s) -0.29 -1.44 0.01; Mo(s) -1.35 1.21 0.04; Mo(s) 1.55 1.06 0.04; Mo(s) 0.56 3.75 0.03"}}, "notes_on_the_results": {"doubts": ["The minimum just before the top, with the reactants side by side, lies 0.15 eV below them apart, so the barrier from there is that much higher."]}, "run_times": ["a search for a fragment's poses with the learned potential PET-MAD (70 atoms): 112 s on 16 vCPUs (AMD EPYC).", "a search for a step's saddles with the learned potential PET-MAD (71 atoms): 1,174 s on 16 vCPUs (AMD EPYC).", "rev-vdW-DF2 search for a saddle and its ends in our DFT code, with the learned potential PET-MAD choosing the steps (71 atoms): 1,339 s on 16 vCPUs (AMD EPYC).", "rev-vdW-DF2 relaxation of a slab in our DFT code (64 atoms): 29 s on 16 vCPUs (AMD EPYC).", "rev-vdW-DF2 single point on a slab in our DFT code, with a search for lower electronic states, 3 runs (64 to 71 atoms): 19 to 418 s each on 16 vCPUs (AMD EPYC).", "r²SCAN+rVV10 single point on a slab in our DFT code, with a search for lower electronic states, 2 runs (64 to 71 atoms): 123 to 149 s each on 16 vCPUs (AMD EPYC).", "optB88-vdW single point on a slab in our DFT code, with a search for lower electronic states, 2 runs (64 to 71 atoms): 37 to 74 s each on 16 vCPUs (AMD EPYC).", "RPBE single point on a slab in our DFT code, with a search for lower electronic states, 2 runs (64 to 71 atoms): 32 to 46 s each on 16 vCPUs (AMD EPYC).", "searches for saddles and their ends with a learned potential, and not DFT (71 atoms): 11 s on one shared H100.", "rev-vdW-DF2 force constants of an adsorbate by finite differences in our DFT code, 2 runs (71 atoms): 283 to 522 s each on 16 vCPUs (AMD EPYC)."]}